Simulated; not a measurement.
{"formula": "Sc4FePd", "space_group": "C2/c", "property": "a calculation that gave no result", "of": {"calculation": "a Mössbauer calculation", "settings": {"element": "Fe"}}, "method": {"name": "a Mössbauer calculation, for the crystal as relaxed in r²SCAN", "program": "dft"}, "notes": ["The remaining notes are on the crystal's structure and ground state.", "r²SCAN puts the magnetic metals Cr, Fe and Co too low in energy beside many of their compounds, so one that has been made can seem unstable, most of all where that element is among its competing phases.", "r²SCAN can give a metal moments that are too large, or that the real one lacks, and can choose the wrong order."], "structure": {"cell": {"a": 8.246, "b": 12.089, "c": 5.68, "beta": 120.36}, "sites": [["Sc", "8f", 0.1202, 0.1736, 0.093], ["Sc", "8f", 0.2076, 0.4344, 0.2957], ["Fe", "4e", 0, 0.9997, 0.25], ["Pd", "4e", 0, 0.6373, 0.25]], "relaxed_in": "r²SCAN", "starting_structure": "a calculated one from the Alexandria database"}, "ground_state": {"method": "r²SCAN", "program": "dft", "energy_above_hull_meV_per_atom": 97, "magnetic_order": "antiferromagnetic"}, "notes_on_the_results": {"notes": ["The electrons settled in another state when they were calculated again."]}, "run_times": {"this_calculation": ["r²SCAN single point with electric field gradients, 5 runs (24 atoms, spin-polarised): from 5.4 min (180 k-points) to 14 min (378 k-points) on 16 vCPUs (AMD EPYC), summing to 45 min."]}}